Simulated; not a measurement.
{"formula": "NiBiSb", "space_group": "Pmn2_1", "property": "optical response and colour of a metal", "method": {"name": "r²SCAN", "program": "dft", "known_error": "In our tests on 21 metals, its reflectance near 633 nm missed the measured one by 4 percentage points in the median, but by 19 to 28 in copper, TiN and AuAl₂, and in an earlier test by 38 in VN."}, "notes": ["The spectrum is that of independent particles, without local fields or spin–orbit coupling. The free electrons' damping isn't calculated, but taken as 0.1 eV. The transitions between bands are smeared by 0.1 eV, and their lifetimes, which would smooth peaks and dips, are left out.", "A reflectance is a flat surface's at normal incidence, and the colour is that of its mirror reflection in daylight. They and ε are means over polarisations. The film is free-standing and has that mean ε, and the sunlight is AM1.5G. The sphere is far smaller than the wavelength, and a value for a range is a mean over photon energy.", "The lowest plasmon is taken as the first energy at which ε₁ rises through zero with an ε₂ under 2, or under 5 if that zero is sharp. The strongest peak of energy loss can lie far higher. Over 8 eV ε₁ often grazes zero, so the plasmon can be many eV wide, and another zero could have counted. Its energy hasn't been tested against measurement."], "structure": {"cell": {"a": 3.916, "b": 5.333, "c": 6.468}, "sites": [["Ni", "2a", 0, 0.2305, 0], ["Bi", "2a", 0, 0.4711, 0.3592], ["Sb", "2a", 0, 0.0281, 0.6454]], "relaxed_in": "r²SCAN", "starting_structure": "a calculated one from the Alexandria database"}, "values": {"unscreened_plasma_energy_of_free_electrons_eV": 5.17, "least_unscreened_plasma_energy_over_polarisations_eV": 4.61, "polarisation_of_plasmon_and_onset": "along a", "lowest_plasmon_eV": 16.47, "interband_onset_eV": null, "reflectance_percent": {"450 nm": 64, "550 nm": 64, "633 nm": 64, "650 nm": 64}, "permittivity_at_633_nm": {"ε1": -5.9, "ε2": 31}, "interband_ε2": {"0.5 eV": 45, "0.75 eV": 41, "1 eV": 31, "1.25 eV": 32, "1.5 eV": 41, "2 eV": 30, "3 eV": 17, "5 eV": 6.0}, "plasmonic_quality_−ε1/ε2_at_633_nm": 0.19, "colour_CIELAB": {"L*": 84, "a*": -1, "b*": 0, "C*": 1}, "sunlight_absorbed_by_an_opaque_piece_percent": 35, "daylight_through_a_10_nm_film_percent": 14, "width_of_hyperbolic_range_eV": 0.0, "absorption_of_a_small_sphere_in_water_um2_per_um3": {"400 to 700 nm": 11, "700 to 1350 nm": 3.8}, "mean_interband_ε2_from_800_to_2500_nm": 37}, "ground_state": {"method": "r²SCAN", "program": "dft", "energy_above_hull_meV_per_atom": 83, "magnetic_order": "none"}, "notes_on_the_results": {"notes": ["The free electrons' plasma energy is 5.17 eV (5.6 along a, 5.3 along b and 4.6 along c). The plasmon is given for light polarised along a, where the crystal conducts best. That polarisation's ε₁ first rises through zero at 1.15 eV, but with an ε₂ of 29 that is too damped to count as a plasmon. The lowest zero that is sharp, or has little loss, is the plasmon at 16.47 eV.", "Up to 8 eV, the mean ε₂ of the transitions between bands has a local peak of 41 at 1.5 eV. For light polarised along a, the ε₂ of the transitions between bands is already over 1 at 0.3 eV, the lowest energy that is looked at, so no onset is given. A clear window, in which it stays under 1 just above the plasmon, is looked for only where the plasmon lies under 5 eV.", "At 633 nm, depending on the polarisation, it reflects 62% along a, 66% along b and 64% along c, a contrast of 4 points.", "The absorption of a small sphere of it in water has no strong, clear peak between 0.5 and 5 eV, but rises to 86 μm² per μm³ by 5 eV. The sphere's plasmon needs ε₁ near −3.5 and a small ε₂.", "From 0.82 eV to 1.15 eV, ε₁ is negative for one polarisation and positive for another, and that is the widest of several such stretches. But to count as hyperbolic it has to be larger in size than ε₂ in both, and no such range is 0.05 eV wide. Within that stretch it comes nearest at 1.08 eV, where ε is −3.4 + 29i along a, −3.4 + 27i along b and 5.1 + 41i along c."]}, "run_times": {"this_property": ["r²SCAN single point with independent-particle optics (6 atoms, 420 k-points, 210-point k-mesh for the optics, 99 bands, k·p interpolation between the k-points): 2.2 min on 4 vCPUs (Intel Xeon)."]}}